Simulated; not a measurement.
{"series": "Interstitials at interface 2, in a stack of amorphous HfO₂ and amorphous SiO₂ between TiN(001) electrodes with 1.7 more O per nm², by the element", "what_changes": "the element", "about": "These values are gathered from the members' own records, and the series may have further members that aren't given here. A pair of members is compared in the methods that have both. The methods disagree on it if two put it in opposite orders, each by more than any stated margin, and it's otherwise too close to tell if one is within that margin. Signs are counted likewise. A percentage is null where the mean size is within the margin. Agreement between methods doesn't show that they're right.", "quantities": [{"quantity": "the formation energy at the electrode's Fermi level, with atoms from their elements, in eV", "methods_and_checks": ["Plane-wave PAW DFT, with waves that fade out about a cutoff of 510 eV and end at 561, a shifted 2×2×1 k-mesh and 0.2 eV of Gaussian smearing, extrapolated to none. The meta-GGA r²SCAN relaxed all the atoms, and so did the screened hybrid HSE06 for a defect that was put over 3.5 Å into the oxide. The other values, with the meta-GGA LAK's and the GGA PBEsol's, are single points on r²SCAN's structures. Each functional's last run had a search for lower electronic states, and a free spin unless a note says otherwise. A hybrid gives the oxide the widest gap of these, and is the least suited to the metal. Against 10 measured barriers for electrons, in stacks with stoichiometric interfaces, HSE06 was 1.34 eV off on average (42% of their size), mostly too low. That failed our check, as it did no better between like cases than predicting no change. Against 8 measured barriers for electrons, in stacks with oxidised interfaces, HSE06 was 0.80 eV off on average (25% of their size), mostly too low. That failed our check, as it did no better between like cases than predicting no change. A defect's shift of the barrier had the measured sign in 9 of 9 cases in HSE06, as a median over sites, though 7 of those medians were under 0.1 eV. No formation energy or size of a shift was checked. The cell is neutral, so any charge on the defect comes from the electrodes, whose Fermi level sets it. Every value is for this cell's 8.6 × 10¹³ defects per cm², with no correction to a lone defect. Inside the oxide that density favours smaller charges, lowers a positive defect's levels and raises a negative one's. No value has vibrations or temperature. The clean stack has fields of its own, which a charged defect feels: its bands fall towards the boundary between the oxides from both sides, by about 1.2 eV through the SiO₂. "], "members": [{"member": "F, 2.0 Å from the electrode's outer plane at interface 2", "note": "In HSE06 the spins of far atoms differ from the clean stack's, which adds noise to that energy.", "HSE06": -4.05, "LAK": -4.41, "r²SCAN": -4.22, "PBEsol": -3.75}, {"member": "H, 2.3 Å from the electrode's outer plane at interface 2", "note": "The barrier's shift is this form's, and not the defect's in general. In r²SCAN another form is 0.07 eV higher, and at this cell's density shifts it by −0.02 eV instead of −0.24. The defect's forces on r²SCAN's structure reach 0.6 eV/Å in PBEsol, so a relaxation of its own would lower that energy.", "HSE06": 0.1, "LAK": 0.2, "r²SCAN": 0.1, "PBEsol": -0.26}, {"member": "N, in the electrode's outer plane at interface 2", "HSE06": 1.44, "LAK": 1.4, "r²SCAN": 1.36, "PBEsol": 1.2}, {"member": "O, 2.0 Å from the electrode's outer plane at interface 2", "note": "The barrier's shift is this form's, and not the defect's in general. In r²SCAN another form is 0.03 eV higher, and at this cell's density shifts it by +0.17 eV instead of +0.73.", "HSE06": -2.4, "LAK": -2.76, "r²SCAN": -2.55, "PBEsol": -2.19}], "agreement": {"margin": 0.05, "all methods": {"on_each_member's_sign": {"agree": 3, "disagree": 1}, "on_each_pair's_order": {"agree": 6, "disagree": 0}}, "LAK against HSE06": {"on_each_member's_sign": {"agree": 4, "disagree": 0}, "on_each_pair's_order": {"agree": 6, "disagree": 0}, "mean_difference": -0.165, "mean_absolute_difference_as_percent_of_the_mean_size": 10.8, "mean_absolute_difference_in_changes_between_members_as_percent_of_their_mean_size": 9.0}, "r²SCAN against HSE06": {"on_each_member's_sign": {"agree": 4, "disagree": 0}, "on_each_pair's_order": {"agree": 6, "disagree": 0}, "mean_difference": -0.1, "mean_absolute_difference_as_percent_of_the_mean_size": 5.0, "mean_absolute_difference_in_changes_between_members_as_percent_of_their_mean_size": 3.1}, "PBEsol against HSE06": {"on_each_member's_sign": {"agree": 3, "disagree": 1}, "on_each_pair's_order": {"agree": 6, "disagree": 0}, "mean_difference": -0.0225, "mean_absolute_difference_as_percent_of_the_mean_size": 13.9, "mean_absolute_difference_in_changes_between_members_as_percent_of_their_mean_size": 12.8}}}, {"quantity": "the shift of the electron barrier at the nearer interface, in eV", "methods_and_checks": ["Plane-wave PAW DFT, with waves that fade out about a cutoff of 510 eV and end at 561, a shifted 2×2×1 k-mesh and 0.2 eV of Gaussian smearing, extrapolated to none. The meta-GGA r²SCAN relaxed all the atoms, and so did the screened hybrid HSE06 for a defect that was put over 3.5 Å into the oxide. The other values, with the meta-GGA LAK's and the GGA PBEsol's, are single points on r²SCAN's structures. Each functional's last run had a search for lower electronic states, and a free spin unless a note says otherwise. A hybrid gives the oxide the widest gap of these, and is the least suited to the metal. Against 10 measured barriers for electrons, in stacks with stoichiometric interfaces, HSE06 was 1.34 eV off on average (42% of their size), mostly too low. That failed our check, as it did no better between like cases than predicting no change. Against 8 measured barriers for electrons, in stacks with oxidised interfaces, HSE06 was 0.80 eV off on average (25% of their size), mostly too low. That failed our check, as it did no better between like cases than predicting no change. A defect's shift of the barrier had the measured sign in 9 of 9 cases in HSE06, as a median over sites, though 7 of those medians were under 0.1 eV. No formation energy or size of a shift was checked. The cell is neutral, so any charge on the defect comes from the electrodes, whose Fermi level sets it. Every value is for this cell's 8.6 × 10¹³ defects per cm², with no correction to a lone defect. Inside the oxide that density favours smaller charges, lowers a positive defect's levels and raises a negative one's. No value has vibrations or temperature. The clean stack has fields of its own, which a charged defect feels: its bands fall towards the boundary between the oxides from both sides, by about 1.2 eV through the SiO₂. "], "members": [{"member": "F, 2.0 Å from the electrode's outer plane at interface 2", "note": "In HSE06 the spins of far atoms differ from the clean stack's, which adds noise to that energy.", "HSE06": 0.13, "LAK": 0.12, "r²SCAN": 0.11, "PBEsol": 0.09}, {"member": "H, 2.3 Å from the electrode's outer plane at interface 2", "note": "The barrier's shift is this form's, and not the defect's in general. In r²SCAN another form is 0.07 eV higher, and at this cell's density shifts it by −0.02 eV instead of −0.24. The defect's forces on r²SCAN's structure reach 0.6 eV/Å in PBEsol, so a relaxation of its own would lower that energy.", "HSE06": -0.27, "LAK": -0.25, "r²SCAN": -0.24, "PBEsol": -0.21}, {"member": "N, in the electrode's outer plane at interface 2", "HSE06": 0.07, "LAK": 0.06, "r²SCAN": 0.06, "PBEsol": 0.04}, {"member": "O, 2.0 Å from the electrode's outer plane at interface 2", "note": "The barrier's shift is this form's, and not the defect's in general. In r²SCAN another form is 0.03 eV higher, and at this cell's density shifts it by +0.17 eV instead of +0.73.", "HSE06": 0.78, "LAK": 0.75, "r²SCAN": 0.73, "PBEsol": 0.67}], "agreement": {"margin": 0.02, "all methods": {"on_each_member's_sign": {"agree": 4, "disagree": 0}, "on_each_pair's_order": {"agree": 6, "disagree": 0}}, "LAK against HSE06": {"on_each_member's_sign": {"agree": 4, "disagree": 0}, "on_each_pair's_order": {"agree": 6, "disagree": 0}, "mean_difference": -0.0075, "mean_absolute_difference_as_percent_of_the_mean_size": 5.6, "mean_absolute_difference_in_changes_between_members_as_percent_of_their_mean_size": 4.7}, "r²SCAN against HSE06": {"on_each_member's_sign": {"agree": 4, "disagree": 0}, "on_each_pair's_order": {"agree": 6, "disagree": 0}, "mean_difference": -0.0125, "mean_absolute_difference_as_percent_of_the_mean_size": 8.8, "mean_absolute_difference_in_changes_between_members_as_percent_of_their_mean_size": 7.8}, "PBEsol against HSE06": {"on_each_member's_sign": {"agree": 4, "disagree": 0}, "on_each_pair's_order": {"agree": 6, "disagree": 0}, "mean_difference": -0.03, "mean_absolute_difference_as_percent_of_the_mean_size": 19.2, "mean_absolute_difference_in_changes_between_members_as_percent_of_their_mean_size": 16.2}}}]}